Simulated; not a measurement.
{"series": "Adatoms on Co(10-10)", "what_changes": "the adatom", "about": "These values are gathered from the members' own records, and the series may have further members that aren't given here. A pair of members is compared in the methods that have both. The methods disagree on it if two put it in opposite orders, each by more than any stated margin, and it's otherwise too close to tell if one is within that margin. Signs are counted likewise. A percentage is null where the mean size is within the margin. Agreement between methods doesn't show that they're right.", "quantities": [{"quantity": "barrier for hopping, in the easiest direction, in eV", "methods_and_checks": ["Plane-wave PAW in the DFT code. Sites and paths were searched on a learned potential that was corrected to each member's first method, and were converged in every semilocal one, while any hybrid's values are single points. A barrier for hopping is the highest saddle on the lowest route that was found from the adatom's lowest site to a copy of it, less that site's energy. On flat faces, mostly of metals, r²SCAN+rVV10's barriers have a median error of 26% against 87 measurements, which misses our mark of 20%."], "members": [{"member": "H", "RPBE": 0.198, "r²SCAN+rVV10": 0.228}, {"member": "B", "RPBE": 0.584, "r²SCAN+rVV10": 0.63}, {"member": "C", "RPBE": 0.582, "r²SCAN+rVV10": 0.603}, {"member": "N", "RPBE": 0.542, "r²SCAN+rVV10": 0.543}, {"member": "O", "RPBE": 0.573, "r²SCAN+rVV10": 0.567}, {"member": "F", "RPBE": 0.264, "r²SCAN+rVV10": 0.463}, {"member": "Na", "note": "Its own record lists a doubt.", "RPBE": 0.0, "r²SCAN+rVV10": 0.002}, {"member": "Mg", "RPBE": 0.057, "r²SCAN+rVV10": 0.044}, {"member": "Al", "RPBE": 0.183, "r²SCAN+rVV10": 0.147}, {"member": "Si", "RPBE": 0.369, "r²SCAN+rVV10": 0.262}, {"member": "P", "RPBE": 0.464, "r²SCAN+rVV10": 0.412}, {"member": "S", "RPBE": 0.349, "r²SCAN+rVV10": 0.277}, {"member": "Cl", "RPBE": 0.333, "r²SCAN+rVV10": 0.463}, {"member": "Ti", "RPBE": 0.079, "r²SCAN+rVV10": 0.104}, {"member": "V", "note": "Its own record lists a doubt.", "RPBE": 0.134, "r²SCAN+rVV10": 0.031}, {"member": "Cr", "RPBE": 0.091, "r²SCAN+rVV10": 0.045}, {"member": "Fe", "RPBE": 0.101, "r²SCAN+rVV10": 0.069}, {"member": "Co", "RPBE": 0.159, "r²SCAN+rVV10": 0.032}, {"member": "Ni", "RPBE": 0.181, "r²SCAN+rVV10": 0.03}, {"member": "Cu", "RPBE": 0.108, "r²SCAN+rVV10": 0.056}, {"member": "Zn", "note": "Its own record lists a doubt.", "RPBE": 0.121, "r²SCAN+rVV10": 0.096}, {"member": "Ga", "RPBE": 0.183, "r²SCAN+rVV10": 0.169}, {"member": "Ge", "RPBE": 0.275, "r²SCAN+rVV10": 0.185}, {"member": "Y", "RPBE": 0.038, "r²SCAN+rVV10": 0.054}, {"member": "Zr", "RPBE": 0.066, "r²SCAN+rVV10": 0.077}, {"member": "Nb", "RPBE": 0.168, "r²SCAN+rVV10": 0.07}, {"member": "Mo", "note": "Its own record lists a doubt.", "RPBE": 0.246, "r²SCAN+rVV10": 0.047}, {"member": "Ru", "RPBE": 0.082, "r²SCAN+rVV10": 0.114}, {"member": "Pd", "RPBE": 0.115, "r²SCAN+rVV10": 0.02}, {"member": "Ag", "RPBE": 0.054, "r²SCAN+rVV10": 0.039}, {"member": "In", "RPBE": 0.068, "r²SCAN+rVV10": 0.061}, {"member": "Sn", "RPBE": 0.13, "r²SCAN+rVV10": 0.062}, {"member": "Sb", "note": "Its own record lists a doubt.", "RPBE": 0.218, "r²SCAN+rVV10": 0.079}, {"member": "Hf", "note": "Its own record lists a doubt.", "RPBE": 0.074, "r²SCAN+rVV10": 0.058}, {"member": "Ta", "RPBE": 0.168, "r²SCAN+rVV10": 0.094}, {"member": "Re", "note": "Its own record lists a doubt.", "RPBE": 0.218, "r²SCAN+rVV10": 0.118}, {"member": "Ir", "note": "Its own record lists a doubt.", "RPBE": 0.084, "r²SCAN+rVV10": 0.139}, {"member": "Pt", "note": "Its own record lists a doubt.", "RPBE": 0.126, "r²SCAN+rVV10": 0.096}, {"member": "Au", "RPBE": 0.095, "r²SCAN+rVV10": 0.047}, {"member": "Bi", "note": "Its own record lists a doubt.", "RPBE": 0.16}], "agreement": {"margin": 0.02, "r²SCAN+rVV10 against RPBE": {"on_each_member's_sign": {"agree": 37, "disagree": 0, "too_close_to_tell": 2}, "on_each_pair's_order": {"agree": 482, "disagree": 88, "too_close_to_tell": 171}, "mean_difference": -0.032, "mean_absolute_difference_as_percent_of_the_mean_size": 30.2, "mean_absolute_difference_in_changes_between_members_as_percent_of_their_mean_size": 48.3}}}, {"quantity": "adsorption energy, in eV", "methods_and_checks": ["Plane-wave PAW in the DFT code. Sites and paths were searched on a learned potential that was corrected to each member's first method, and were converged in every semilocal one, while any hybrid's values are single points. An adsorption energy is from the clean slab and the free atom, and is negative where the atom binds. Against 26 measured adsorption energies of metal atoms, nearly all on metals, r²SCAN+rVV10's median error is 26% (0.53 eV; always guessing the measured median gives 15%), and it binds too strongly in 21. That misses our mark of 10%."], "members": [{"member": "H", "RPBE": -2.685, "r²SCAN+rVV10": -2.921}, {"member": "B", "RPBE": -5.64, "r²SCAN+rVV10": -5.998}, {"member": "C", "RPBE": -6.683, "r²SCAN+rVV10": -6.774}, {"member": "N", "RPBE": -5.133, "r²SCAN+rVV10": -5.126}, {"member": "O", "RPBE": -5.325, "r²SCAN+rVV10": -5.775}, {"member": "F", "RPBE": -4.199, "r²SCAN+rVV10": -4.708}, {"member": "Na", "note": "Its own record lists a doubt.", "RPBE": -1.953, "r²SCAN+rVV10": -2.368}, {"member": "Mg", "RPBE": -1.883, "r²SCAN+rVV10": -2.523}, {"member": "Al", "RPBE": -3.675, "r²SCAN+rVV10": -4.314}, {"member": "Si", "RPBE": -4.979, "r²SCAN+rVV10": -5.504}, {"member": "P", "RPBE": -4.819, "r²SCAN+rVV10": -5.195}, {"member": "S", "RPBE": -4.925, "r²SCAN+rVV10": -5.514}, {"member": "Cl", "RPBE": -3.349, "r²SCAN+rVV10": -3.974}, {"member": "Ti", "RPBE": -5.107, "r²SCAN+rVV10": -5.2}, {"member": "V", "note": "Its own record lists a doubt.", "RPBE": -4.249, "r²SCAN+rVV10": -4.33}, {"member": "Cr", "RPBE": -2.79, "r²SCAN+rVV10": -3.054}, {"member": "Fe", "RPBE": -3.797, "r²SCAN+rVV10": -4.468}, {"member": "Co", "RPBE": -3.707, "r²SCAN+rVV10": -4.239}, {"member": "Ni", "RPBE": -3.637, "r²SCAN+rVV10": -4.079}, {"member": "Cu", "RPBE": -2.822, "r²SCAN+rVV10": -3.657}, {"member": "Zn", "note": "Its own record lists a doubt.", "RPBE": -1.18, "r²SCAN+rVV10": -1.984}, {"member": "Ga", "RPBE": -3.058, "r²SCAN+rVV10": -3.794}, {"member": "Ge", "RPBE": -4.315, "r²SCAN+rVV10": -4.942}, {"member": "Y", "RPBE": -4.916, "r²SCAN+rVV10": -5.617}, {"member": "Zr", "RPBE": -6.047, "r²SCAN+rVV10": -6.326}, {"member": "Nb", "RPBE": -5.633, "r²SCAN+rVV10": -5.706}, {"member": "Mo", "note": "Its own record lists a doubt.", "RPBE": -3.822, "r²SCAN+rVV10": -3.614}, {"member": "Ru", "RPBE": -4.622, "r²SCAN+rVV10": -5.481}, {"member": "Pd", "RPBE": -3.27, "r²SCAN+rVV10": -4.339}, {"member": "Ag", "RPBE": -2.177, "r²SCAN+rVV10": -3.061}, {"member": "In", "RPBE": -2.699, "r²SCAN+rVV10": -3.445}, {"member": "Sn", "RPBE": -3.887, "r²SCAN+rVV10": -4.576}, {"member": "Sb", "note": "Its own record lists a doubt.", "RPBE": -3.787, "r²SCAN+rVV10": -4.397}, {"member": "Hf", "note": "Its own record lists a doubt.", "RPBE": -6.031, "r²SCAN+rVV10": -6.697}, {"member": "Ta", "RPBE": -6.46, "r²SCAN+rVV10": -6.906}, {"member": "Re", "note": "Its own record lists a doubt.", "RPBE": -4.352, "r²SCAN+rVV10": -5.002}, {"member": "Ir", "note": "Its own record lists a doubt.", "RPBE": -5.438, "r²SCAN+rVV10": -6.437}, {"member": "Pt", "note": "Its own record lists a doubt.", "RPBE": -4.863, "r²SCAN+rVV10": -5.937}, {"member": "Au", "RPBE": -2.858, "r²SCAN+rVV10": -3.901}, {"member": "Bi", "note": "Its own record lists a doubt.", "RPBE": -3.453, "r²SCAN+rVV10": -3.999}], "agreement": {"margin": 0.02, "r²SCAN+rVV10 against RPBE": {"on_each_member's_sign": {"agree": 40, "disagree": 0}, "on_each_pair's_order": {"agree": 721, "disagree": 49, "too_close_to_tell": 10}, "mean_difference": -0.541, "mean_absolute_difference_as_percent_of_the_mean_size": 13.4, "mean_absolute_difference_in_changes_between_members_as_percent_of_their_mean_size": 22.9}}}, {"quantity": "barrier for hopping, in any other direction, in eV", "methods_and_checks": ["Plane-wave PAW in the DFT code. Sites and paths were searched on a learned potential that was corrected to each member's first method, and were converged in every semilocal one, while any hybrid's values are single points. A barrier for hopping is the highest saddle on the lowest route that was found from the adatom's lowest site to a copy of it, less that site's energy. On flat faces, mostly of metals, r²SCAN+rVV10's barriers have a median error of 26% against 87 measurements, which misses our mark of 20%."], "members": [{"member": "B", "RPBE": 1.172, "r²SCAN+rVV10": 1.3}, {"member": "C", "RPBE": 0.839, "r²SCAN+rVV10": 0.953}, {"member": "N", "RPBE": 0.546, "r²SCAN+rVV10": 0.791}, {"member": "F", "RPBE": 0.575, "r²SCAN+rVV10": 0.566}, {"member": "Na", "note": "Its own record lists a doubt.", "RPBE": 0.327, "r²SCAN+rVV10": 0.325}, {"member": "Mg", "RPBE": 0.673, "r²SCAN+rVV10": 0.732}, {"member": "Al", "RPBE": 0.873, "r²SCAN+rVV10": 1.002}, {"member": "Si", "RPBE": 1.027, "r²SCAN+rVV10": 1.146}, {"member": "P", "RPBE": 1.032, "r²SCAN+rVV10": 1.121}, {"member": "S", "RPBE": 0.608, "r²SCAN+rVV10": 0.66}, {"member": "Ti", "RPBE": 0.906, "r²SCAN+rVV10": 1.08}, {"member": "V", "note": "Its own record lists a doubt.", "RPBE": 0.888, "r²SCAN+rVV10": 0.891}, {"member": "Cr", "RPBE": 0.793, "r²SCAN+rVV10": 0.751}, {"member": "Fe", "RPBE": 0.981, "r²SCAN+rVV10": 1.135}, {"member": "Co", "RPBE": 0.907, "r²SCAN+rVV10": 1.018}, {"member": "Ni", "RPBE": 0.809, "r²SCAN+rVV10": 0.839}, {"member": "Cu", "RPBE": 0.679, "r²SCAN+rVV10": 0.791}, {"member": "Zn", "note": "Its own record lists a doubt.", "RPBE": 0.473, "r²SCAN+rVV10": 0.663}, {"member": "Ga", "RPBE": 0.584, "r²SCAN+rVV10": 0.749}, {"member": "Ge", "RPBE": 0.822, "r²SCAN+rVV10": 0.921}, {"member": "Y", "RPBE": 0.842, "r²SCAN+rVV10": 0.89}, {"member": "Zr", "RPBE": 1.044, "r²SCAN+rVV10": 1.208}, {"member": "Nb", "RPBE": 1.158, "r²SCAN+rVV10": 1.239}, {"member": "Mo", "note": "Its own record lists a doubt.", "RPBE": 1.177, "r²SCAN+rVV10": 0.994}, {"member": "Ru", "RPBE": 1.098, "r²SCAN+rVV10": 1.333}, {"member": "Pd", "RPBE": 0.834, "r²SCAN+rVV10": 0.903}, {"member": "Ag", "RPBE": 0.535, "r²SCAN+rVV10": 0.684}, {"member": "In", "RPBE": 0.441, "r²SCAN+rVV10": 0.577}, {"member": "Sn", "RPBE": 0.791, "r²SCAN+rVV10": 0.87}, {"member": "Sb", "note": "Its own record lists a doubt.", "RPBE": 0.952, "r²SCAN+rVV10": 1.062}, {"member": "Hf", "note": "Its own record lists a doubt.", "RPBE": 1.193, "r²SCAN+rVV10": 1.328}, {"member": "Ta", "RPBE": 1.369, "r²SCAN+rVV10": 1.541}, {"member": "Re", "note": "Its own record lists a doubt.", "RPBE": 1.448, "r²SCAN+rVV10": 1.496}, {"member": "Ir", "note": "Its own record lists a doubt.", "RPBE": 1.145, "r²SCAN+rVV10": 1.427}, {"member": "Pt", "note": "Its own record lists a doubt.", "RPBE": 0.931, "r²SCAN+rVV10": 1.104}, {"member": "Au", "RPBE": 0.535, "r²SCAN+rVV10": 0.673}, {"member": "Bi", "note": "Its own record lists a doubt.", "RPBE": 0.868, "r²SCAN+rVV10": 0.979}], "agreement": {"margin": 0.02, "r²SCAN+rVV10 against RPBE": {"on_each_member's_sign": {"agree": 37, "disagree": 0}, "on_each_pair's_order": {"agree": 589, "disagree": 29, "too_close_to_tell": 48}, "mean_difference": 0.105, "mean_absolute_difference_as_percent_of_the_mean_size": 13.6, "mean_absolute_difference_in_changes_between_members_as_percent_of_their_mean_size": 30.7}}}, {"quantity": "barrier for exchange with a surface atom, in eV", "methods_and_checks": ["Plane-wave PAW in the DFT code. Sites and paths were searched on a learned potential that was corrected to each member's first method, and were converged in every semilocal one, while any hybrid's values are single points. In an exchange the adatom takes a surface atom's place, and that atom becomes the adatom. On flat faces, mostly of metals, r²SCAN+rVV10's barriers have a median error of 26% against 87 measurements, which misses our mark of 20%."], "members": [{"member": "Al", "RPBE": 1.073, "r²SCAN+rVV10": 1.031}, {"member": "Si", "RPBE": 1.021, "r²SCAN+rVV10": 0.953}, {"member": "Ti", "RPBE": 1.057, "r²SCAN+rVV10": 1.167}, {"member": "V", "note": "Its own record lists a doubt.", "RPBE": 0.949, "r²SCAN+rVV10": 0.901}, {"member": "Cr", "RPBE": 1.109, "r²SCAN+rVV10": 1.024}, {"member": "Fe", "RPBE": 1.064, "r²SCAN+rVV10": 1.046}, {"member": "Co", "RPBE": 1.026, "r²SCAN+rVV10": 0.997}, {"member": "Ni", "RPBE": 1.018, "r²SCAN+rVV10": 0.754}, {"member": "Cu", "RPBE": 1.223, "r²SCAN+rVV10": 0.974}, {"member": "Ga", "RPBE": 1.129, "r²SCAN+rVV10": 1.016}, {"member": "Ge", "RPBE": 1.147, "r²SCAN+rVV10": 1.031}, {"member": "Y", "RPBE": 1.343, "r²SCAN+rVV10": 1.219}, {"member": "Zr", "RPBE": 1.146, "r²SCAN+rVV10": 1.136}, {"member": "Nb", "RPBE": 1.02, "r²SCAN+rVV10": 0.977}, {"member": "Mo", "note": "Its own record lists a doubt.", "RPBE": 0.892, "r²SCAN+rVV10": 0.773}, {"member": "Ru", "RPBE": 0.966, "r²SCAN+rVV10": 0.967}, {"member": "Pd", "RPBE": 1.167, "r²SCAN+rVV10": 0.89}, {"member": "Sn", "RPBE": 1.254, "r²SCAN+rVV10": 1.073}, {"member": "Sb", "note": "Its own record lists a doubt.", "RPBE": 1.237, "r²SCAN+rVV10": 1.086}, {"member": "Hf", "note": "Its own record lists a doubt.", "RPBE": 1.114, "r²SCAN+rVV10": 1.116}, {"member": "Ta", "RPBE": 0.995, "r²SCAN+rVV10": 0.961}, {"member": "Re", "note": "Its own record lists a doubt.", "RPBE": 0.805, "r²SCAN+rVV10": 0.897}, {"member": "Ir", "note": "Its own record lists a doubt.", "RPBE": 0.871, "r²SCAN+rVV10": 0.82}, {"member": "Pt", "note": "Its own record lists a doubt.", "RPBE": 0.961, "r²SCAN+rVV10": 0.768}], "agreement": {"margin": 0.02, "r²SCAN+rVV10 against RPBE": {"on_each_member's_sign": {"agree": 24, "disagree": 0}, "on_each_pair's_order": {"agree": 189, "disagree": 45, "too_close_to_tell": 42}, "mean_difference": -0.0838, "mean_absolute_difference_as_percent_of_the_mean_size": 9.5, "mean_absolute_difference_in_changes_between_members_as_percent_of_their_mean_size": 77.0}}}]}